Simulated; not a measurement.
{"formula": "BaNiUS3", "space_group": "Cmcm", "property": "relaxed structure and formation energy", "method": {"name": "r²SCAN", "program": "dft", "known_error": "On compounds of Pa to Cm in our tests, with or without rVV10, it missed over 50 measured formation enthalpies by 0.07 to 0.08 eV per atom and 147 volumes by 2.2% on average. Its competing phases and elements may have used any of our builds. Put on one zero, their energies agreed within 0.13 meV per atom in nine of ten, but about one magnetic run in fifty ended in another state."}, "notes": ["A learned potential took the relaxation's first steps, and DFT finished it. No distortion of lower symmetry was looked for, except any that an order of spins or orbitals brings, so the crystal may be unstable against one.", "The values with spin–orbit coupling rest on a further run, with no atom moved and the spins started along c. All the others leave it out. With Pa to Cm we haven't tested the coupling's effect on the formation energy against measurement, and it can differ much between functionals and between programs.", "The hull is built from a list of measured and predicted phases of these elements, in the same method. Most of those were relaxed by a learned potential and then loosely by DFT, which in a few left the potential's cell as it was.", "In our tests the cohesive energies of 22 transition metals missed by 0.4 eV per atom on average, and a compound carries its elements' errors in proportion.", "In our tests the cohesive energies of Th to Cm missed by up to 1 eV per atom.", "A label such as S1 counts that element's sites, in the structure's order.", "The formation energy is relative to bcc Ba, ferromagnetic fcc Ni, α-U and orthorhombic S₈.", "Our list of phases has no other structure of this formula, so none was compared.", "A partly filled 5f shell has several states in r²SCAN, and a calculation can end in one that is up to 0.1 eV per atom above the lowest, with another gap and another ranking of the magnetic orders.", "The moments on uranium are the spins alone, without the orbital moment, which opposes the spin and is usually as large or larger. The real moments on uranium, and their order, may be quite different, or they may vanish.", "Uranium has no stable isotope, so this crystal is radioactive.", "Its two gaps alone don't show whether spin–orbit coupling has inverted the bands.", "r²SCAN can choose the wrong magnetic order, or give one to a crystal that really has none."], "caution": "Some of these results are doubtful; see the notes after them.", "values": {"formation_energy_eV_per_atom": -1.779, "energy_above_hull_meV_per_atom": 0, "cohesive_energy_eV_per_atom": 5.28, "band_gap_eV": 0.27, "gap_is_direct": false, "least_direct_gap_eV": 0.29, "density_g_per_cm3": 6.44, "volume_Å3_per_atom": 22.79, "magnetic_order": "ferrimagnetic", "kind_of_order_is_decided_in_this_method": false, "net_moment_μB_per_formula_unit": 2.0, "formation_energy_with_spin_orbit_eV_per_atom": -1.775, "band_gap_with_spin_orbit_eV": 0.24, "dimensions_of_bonding": 3, "is_polar": false, "nearest_neighbours_Å": {"Ni–S": 2.29, "U–S": 2.68, "Ba–S": 3.13}, "neighbours": {"Ba": "8 S (2 at 3.13, 4 at 3.21 and 2 at 3.59 Å)", "Ni": "4 S (2 at 2.29 and 2 at 2.33 Å) and 4 U at 3.26 Å [NiS₄ tetrahedron, angles 106 to 116°]", "U": "6 S (2 at 2.68 and 4 at 2.76 Å) and 4 Ni at 3.26 Å [US₆ octahedron, angles 87 to 93°]", "S1": "2 Ni at 2.33 Å (116° apart), 2 U at 2.68 Å and 2 Ba at 3.13 Å", "S2": "1 Ni at 2.29 Å, 2 U at 2.76 Å and 3 Ba (2 at 3.21 and 1 at 3.59 Å)"}, "shortest_distances_of_other_pairs_Å": {"Ba–Ni": 3.65, "Ba–Ba": 3.96, "Ni–Ni": 3.96, "U–U": 3.96}, "lowest_mixture_of_other_formulas": [{"formula": "BaUS3", "space_group": "Pnma", "share_of_atoms": 0.833, "formation_energy_eV_per_atom": -2.133, "structure_is_from": "the Materials Project"}, {"formula": "Ni", "share_of_atoms": 0.167}], "energy_above_that_mixture_meV_per_atom": -2}, "structure": {"cell": {"a": 3.964, "b": 13.505, "c": 10.217}, "sites": [["Ba", "4c", 0, 0.2599, 0.25], ["Ni", "4c", 0, 0.53, 0.25], ["U", "4a", 0, 0, 0], ["S", "4c", 0, 0.9391, 0.25], ["S", "8f", 0, 0.3684, 0.571]], "relaxed_in": "r²SCAN", "before_relaxation": {"source": "a calculated one from the Alexandria database", "space_group": "Cmcm", "cell": {"a": 3.941, "b": 13.588, "c": 10.12}, "sites": [["Ba", "4c", 0, 0.2607, 0.25], ["Ni", "4c", 0, 0.5307, 0.25], ["U", "4a", 0, 0, 0], ["S", "4c", 0, 0.9406, 0.25], ["S", "8f", 0, 0.3698, 0.5672]]}}, "notes_on_the_results": {"notes": ["Through its 8 S, Ba shares faces with 2 Ba, edges with 4 Ba, 3 Ni and 6 U, and corners with 4 Ni and 4 U. Through its 4 S, Ni shares edges with 3 Ba and 4 U, and corners with 4 Ba and 2 Ni (Ni–S–Ni 116°). Through its 6 S, U shares edges with 6 Ba, 4 Ni and 2 U, and corners with 4 Ba and 2 U (U–S–U 144°).", "The relaxed crystal is itself among the listed phases, one from Alexandria.", "The magnetic order is undecided, since the lowest states are too close to rank with confidence.", "The gap depends on the order: in r²SCAN and on the same k-points, another state, with opposed spins and no net moment, has a gap that is 0.19 eV wider.", "The band gap is indirect, from the zone-boundary point k = (0, 1, 0) to a point near k = (0, 1, 0.4). At their nearest, the two edges' k-points lie 0.24 Å⁻¹ apart. Both edges of the gap belong to the majority spin. The least direct gap within one spin lies at the zone-boundary point k = (0, 1, 0). r²SCAN puts the filled 5f levels of uranium too high and the empty ones too low, so the real gap may be much wider than r²SCAN's. Here k is in the reciprocal axes of the conventional cell."]}, "run_times": {"relaxation_and_ground_state": ["The learned potential PET-OMat, first guess at the structure, which DFT may not use (12 atoms): 8 s on 4 vCPUs (AMD EPYC).", "r²SCAN single point, 4 runs (12 atoms): from 12 s (80 k-points, light settings) to 42 s (96 k-points, spin-polarised, light settings) on 4 vCPUs, summing to 2.0 min.", "r²SCAN single point, 9 runs (spin-polarised): from 13 s to 60 s (both of those: 24 atoms, 40 k-points, light settings) on 16 vCPUs, summing to 4.7 min.", "r²SCAN relaxation (12 atoms, 96 k-points, spin-polarised, 7 steps): 5.0 min on 16 vCPUs (Intel Xeon).", "r²SCAN single point, 2 runs (12 atoms, 80 k-points, spin-polarised, light settings): 84 s to 2.1 min each on 4 vCPUs (AMD EPYC).", "r²SCAN single point (24 atoms, 40 k-points, spin-polarised, light settings): 90 s on 16 vCPUs (Intel Xeon).", "r²SCAN single point with band energies, 4 runs (12 atoms, spin-polarised): from 13 s (81 k-points, bands at 18 k-points) to 36 s (180 k-points, bands at 7 k-points) on 16 vCPUs, summing to 92 s.", "r²SCAN+SOC single point with band energies, 2 runs (12 atoms, 81 k-points): 31 s (with a search for the band edges over many further k-points) and 45 s (bands at 18 k-points) on 16 vCPUs.", "Together these used 4.1 vCPU-hours."]}}